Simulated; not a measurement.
{"formula": "Ca4NiO6", "space_group": "R-3c", "property": "dielectric response", "method": {"name": "r²SCAN+U (U = 2.4 eV on Ni) perturbation theory, at 0 K", "program": "dft", "known_error": "In our tests against measurements, in r²SCAN without a U, electronic permittivities under 5, in transition metals' compounds, were typically 10% off (4 crystals), and static ones under 20 were 4% off (85, mostly measured at room temperature)."}, "notes": ["The indices and the reflectance, at normal incidence, hold well below the gap and above the vibrations, and the polarisability is by Clausius and Mossotti's relation. A single permittivity is a mean over directions, and the single index and the reflectance follow from the mean electronic permittivity. The principal indices are listed lowest first, and the birefringence is their spread.", "Tensors have x along a and y in the plane of a and b, and a Born tensor is that of the atom at its site's listed position, with a row for each direction of the field. An element's sites are numbered in the structure's order.", "The listed frequencies are harmonic, at Γ and transverse, with each degenerate set given once. Stability away from Γ wasn't calculated.", "The remaining notes are on the crystal's structure and ground state.", "In a compound of low-spin Fe, Co or Ni without moments, the gap in r²SCAN+U can be too wide as well as too narrow."], "structure": {"cell": {"a": 9.093, "c": 11.076}, "sites": [["Ca", "6a", 0, 0, 0.25], ["Ca", "18e", 0.3714, 0, 0.25], ["Ni", "6b", 0, 0, 0], ["O", "36f", 0.0296, 0.1847, 0.4005]], "relaxed_in": "r²SCAN+U (U = 2.4 eV on Ni)", "starting_structure": "a guess, made by putting other elements into another crystal's structure, and relaxing or resizing it with learned potentials"}, "values": {"static_permittivity": 15.8, "electronic_permittivity": 4.96, "ionic_permittivity": 10.8, "refractive_index": 2.23, "principal_refractive_indices": [2.212, 2.212, 2.258], "birefringence": 0.046, "reflectance_below_the_gap": 0.145, "electronic_polarisability_Å3_per_formula_unit": 18.0, "static_permittivity_tensor": [[16.1, 0, 0], [0, 16.1, 0], [0, 0, 15.2]], "electronic_permittivity_tensor": [[4.89, 0, 0], [0, 4.89, 0], [0, 0, 5.1]], "born_charges_e": [{"site": "Ca1", "mean": 2.27, "tensor": [[1.51, 0, 0], [0, 1.51, 0], [0, 0, 3.78]]}, {"site": "Ca2", "mean": 2.59, "tensor": [[2.5, 0, 0], [0, 2.93, 0.57], [0, 0.42, 2.32]]}, {"site": "Ni", "mean": 2.02, "tensor": [[1.86, -0.11, 0], [0.11, 1.86, 0], [0, 0, 2.35]]}, {"site": "O", "mean": -2.01, "tensor": [[-1.6, 0.43, -0.31], [0.29, -2.25, 0.68], [-0.31, 0.63, -2.18]]}], "infrared_active_frequencies_cm-1": [162, 196, 200, 205, 207, 262, 276, 305, 334, 391, 394, 409, 450, 471, 483, 497, 546], "permittivity_that_each_adds": [2.21, 0.75, 0.17, 0.62, 1.65, 1.14, 1.32, 0.02, 1.35, 0.0, 0.01, 0.0, 0.04, 0.2, 0.44, 0.79, 0.15], "other_optical_frequencies_cm-1": [121, 156, 170, 173, 224, 232, 239, 245, 245, 253, 294, 306, 344, 346, 346, 420, 452, 479, 484, 508, 515, 515, 543, 561, 579], "highest_polar_longitudinal_frequency_cm-1": 617}, "ground_state": {"method": "r²SCAN+U", "program": "dft", "energy_above_hull_meV_per_atom": 4, "magnetic_order": "none"}, "notes_on_the_results": {"notes": ["Of the 10.8 that the ions add to the mean permittivity, 2.21 comes from the vibration at 162 cm⁻¹ (kinetic energy 86% Ca), 1.65 from that at 207 cm⁻¹ (36% Ca, 35% O and 29% Ni) and 1.35 from that at 334 cm⁻¹ (53% Ca and 45% O). The polar vibrations' mean frequency, weighted by what each adds and taken over inverse squares, is 225 cm⁻¹.", "The lowest optical vibration's kinetic energy is 73% Ca and 27% O, and the highest one's 100% O.", "The structure's symmetry forbids piezoelectricity."]}, "run_times": {"this_property": ["r²SCAN+U DFPT Γ-point phonons, permittivity and Born charges with their ground state (22 atoms, 54 k-points, 288-point k-mesh for the field's response in a reduced basis): 4.8 min on 16 vCPUs (AMD EPYC)."]}}